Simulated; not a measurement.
{"formula": "Sr2MnAs2", "space_group": "Ibam", "property": "band gap", "method": {"name": "HSE06, without phonons or spin–orbit coupling", "program": "dft", "known_error": "We have no test on such magnets, and in our tests on 44 magnetic insulators of 3d metals HSE06 missed the measured gap by 0.7 eV on average."}, "notes": ["Whether the gap is direct is judged in the zone of the magnetic cell, which is twice as large as the crystal's primitive cell and folds its bands.", "The remaining notes are on the crystal's structure and ground state.", "r²SCAN+rVV10 can choose the wrong magnetic order, or give one to a crystal that really has none."], "structure": {"cell": {"a": 6.72, "b": 12.798, "c": 6.26}, "sites": [["Sr", "8j", 0.1847, 0.3575, 0], ["Mn", "4a", 0, 0, 0.25], ["As", "8j", 0.2134, 0.1117, 0]], "relaxed_in": "r²SCAN+rVV10", "starting_structure": "a calculated one, made by putting other elements into a structure from the Materials Project or the Crystallography Open Database and relaxing it with the learned potential PET-OMat"}, "values": {"band_gap_eV": 1.77, "gap_type": "indirect", "least_direct_gap_eV": 1.81}, "ground_state": {"method": "r²SCAN+rVV10", "program": "dft", "energy_above_hull_meV_per_atom": 0, "band_gap_eV": 1.33, "magnetic_order": "antiferromagnetic"}, "run_times": {"this_property": ["HSE06 single point with band energies (20 atoms, 25 k-points, bands at 7 k-points, spin-polarised): 62 s on 32 vCPUs (AMD EPYC).", "HSE06 single point (20 atoms, 25 k-points, spin-polarised): 3.9 min on 32 vCPUs (AMD EPYC).", "Together these used 2.6 vCPU-hours."]}}